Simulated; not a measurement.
{"formula": "FeOCl", "space_group": "Pmmn", "property": "the paramagnet's gap, local moments and mass enhancement, from its d electrons' repulsion", "method": {"name": "DFT+DMFT, starting from the crystal as relaxed in r²SCAN+U+rVV10 (U = 2.5 eV on Fe)", "program": "w2dynamics 1.1.5; Quantum ESPRESSO 7.5; TRIQS 4.0.2", "settings": {"double_counting": "following", "kelvin": 600, "anion_u": true}, "run_in": "r²SCAN+DMFT at 600 K", "by_quantity": ["band gap: r²SCAN+DMFT at 600 K, paramagnetic"], "in_general": "Dynamical mean-field theory solves open d shells' density–density repulsion by quantum Monte Carlo, without magnetic order, spin–orbit coupling or correlations between atoms. It starts from DFT, with a fixed U lowering anions' p levels. U is from linear response (±0.5 eV), and J 70% of the atom's. Gaps are mostly within 1 eV of measurement (Fe₂O₃'s is nearly doubled), γ within about threefold. Some Mott insulators stay metallic. Its bands are r²SCAN's, or PBEsol's if that loop fails, lets a d count run away or loses a high spin. In our tests its gaps on r²SCAN's and PBEsol's bands differed by up to about 0.8 eV, either way. On r²SCAN's its γ was lower in 9 of 10 metals, typically by 15%, and so further below measurement in 8. On r²SCAN's bands over a third of the high-spin oxides of Mn, Fe and Co didn't settle, and so got no values. On PBEsol's, the fluoride MnF₂'s gap is 2 to 4 eV too narrow. Quantum ESPRESSO gives the bands and U. TRIQS gives the orbitals and lattice sums, and w2dynamics the Monte Carlo, which TRIQS repeats. Our own scripts run the loop, fit the self-energy, and derive gaps, masses and γ.", "caveats": ["A broad band may give none, though it holds many states. The gap is found from a self-energy that is continued from imaginary frequencies, so gaps that differ by under about 0.4 eV may differ only by noise.", "Hund's coupling, the double counting and the use of a U on anions were chosen here to suit measured gaps, masses and heat capacities, perhaps including this crystal's."]}, "structure": {"origin_choice": 2, "cell": {"a": 3.297, "b": 3.779, "c": 7.9}, "sites": [["Fe", "2a", 0.25, 0.25, 0.1155], ["O", "2b", 0.25, 0.75, 0.048], ["Cl", "2b", 0.25, 0.75, 0.668]], "relaxed_in": "r²SCAN+U+rVV10 (U = 2.5 eV on Fe)", "starting_structure": "a measured one from the Crystallography Open Database"}, "values": {"paramagnet's_state_by_DMFT_(insulator_semimetal_bad_metal_damped_metal_or_Fermi_liquid)": "insulator", "paramagnet's_gap_by_DMFT_in_eV": 3.3, "magnetic_ions'_share_of_the_states_at_the_poorer_edge_of_the_gap_by_DMFT_taken_as_0_if_there_is_no_gap_or_a_wide_band_sets_it_in_%": 44, "mass_enhancement_by_DMFT": null, "electronic_heat_capacity_coefficient_γ_by_DMFT_per_formula_unit_in_mJ/(mol_K²)": null, "paramagnet's_largest_lasting_local_moment_along_one_axis_by_DMFT_in_μB": 4.7, "largest_instantaneous_local_moment_along_one_axis_by_DMFT_in_μB": 4.73}, "notes_on_the_results": {"notes": ["DFT+DMFT of the paramagnet at 600 K, by w2dynamics and TRIQS on Quantum ESPRESSO's r²SCAN bands without spin (with a GGA's pseudopotentials). The p levels are lowered by a fixed U, from linear response in other compounds: 4 eV on Cl and 8 eV on O. The d shells have U from linear response in PBEsol and J at 70% of the free atom's: 6.8 and 0.82 eV for Fe.", "The paramagnet is an insulator, with a gap of 3.3 eV, where the bands have none. In their nearest 0.5 eV, the main bodies of states are 44% Fe d on the filled side and 97% Fe d on the empty one.", "Fe's d shell holds 5.29 electrons with its share of the bonds (6.16 in the bands), and that number fluctuates by ±0.50. Electrons in each orbital, lowest level first (x lies along a, and z at right angles to a and b): mixed 1.03; dxy 1.03; dyz 1.04; mixed 1.10; dxz 1.09.", "Fe's moment is 4.73 μB at any instant, as a root mean square along one axis, and 4.70 μB of that lasts rather than being screened. Its d states peak at about −5.0, −2.2, +1.8 and +3.0 eV from the middle of the gap. Peaks that lie over 1 eV away are rough, and may merge. A broad band may give none, though it holds many states. The gap is found from a self-energy that is continued from imaginary frequencies, so gaps that differ by under about 0.4 eV may differ only by noise."]}, "run_times": {"this_calculation": ["Quantum ESPRESSO, DFPT@PBEsol linear-response Hubbard U with its ground state (6 atoms, 1 perturbed atom, coarse k- and q-meshes): 99 s on 16 vCPUs (AMD EPYC)."]}}